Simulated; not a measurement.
{"formula": "Ca2Pt2ZnAl", "space_group": "Ibam", "property": "surface energy and work function", "of": {"face": "(1 1 0)", "terminations": ["half a plane of Pt, with Ca at 0.51 Å beneath it as cut", "half a plane of Pt, with Pt at 1.12 Å and Ca at 1.40 Å beneath it as cut"]}, "method": {"name": "r²SCAN on a slab", "program": "dft", "known_error": "In our r²SCAN tests, work functions were 0.2 eV too low on average and up to 0.7 (37 faces of 16 crystals), and five elements' mean surface energies within 21% of measurement; compounds' are untested."}, "notes": ["The surface stress is rough: in our test on one face of a metal, it went from 0.8 to 1.9 N/m with the mesh and the thickness.", "The cut leaves half of one plane on each side, and a face that ends in a whole plane can have very different values.", "The cut breaks 12.1 Ca–Pt (3.11 to 3.17 Å), 6.6 Pt–Zn (2.59 Å), 4.4 Ca–Al (3.24 Å), 4.4 Ca–Ca (3.66 Å), 4.4 Ca–Zn (3.20 Å), 4.4 Zn–Al (2.98 Å) and 2.2 Pt–Al (2.50 Å) bonds per nm², for the two new faces together.", "The slab's two sides differ, so its energy and stress are their means, and any pair of numbers is in the order of the terminations.", "The slab is bare and stoichiometric. A learned potential (PET-OMat) chose its cut and starting positions, from which r²SCAN relaxed it, with its middle held. A reconstruction may have been missed, and no other thickness was tried.", "The values leave out spin–orbit coupling."], "values": {"mean_surface_energy_J_per_m2": 1.08, "work_function_eV": [3.26, 3.68], "mean_tensile_surface_stress_averaged_over_directions_N_per_m": 0.7, "outer_atoms_move_out_from_slab_middle_A": [{"Pt": -0.38}, {"Pt": -0.24}]}, "structure": {"cell": {"a": 5.958, "b": 13.931, "c": 5.998}, "sites": [["Ca", "8j", 0.2424, 0.174, 0], ["Pt", "8j", 0.2371, 0.3979, 0], ["Zn", "4a", 0, 0, 0.25], ["Al", "4b", 0.5, 0, 0.25]], "relaxed_in": "r²SCAN", "starting_structure": "a calculated one from the Alexandria database", "slab": {"atoms": 48, "thickness_A": 11.0, "surface_cell": {"a": 8.15, "b": 11.76, "gamma": 108.5}}}, "ground_state": {"method": "r²SCAN", "program": "dft", "energy_above_hull_meV_per_atom": 29, "magnetic_order": "none"}, "notes_on_the_results": {"notes": ["Another cut of this face gives 0.99 J/m², as the mean of its two sides."]}, "run_times": {"this_property": ["The learned potential PET-OMat, first guess at the structure, which DFT may not use (12 atoms): 13 s on 4 vCPUs (AMD EPYC).", "The learned potential PET-OMat, screening and relaxations of candidate slabs, 3 runs (at most 112 atoms): from 31 s (1 face) to 3.5 min (13 faces) on 16 vCPUs, summing to 4.9 min.", "r²SCAN relaxation in a fixed cell, 4 runs (cell with vacuum): from 41 s (24 atoms, 49 k-points, 4 steps) to 2.6 min (48 atoms, 20 k-points, 5 steps) on 16 vCPUs (Intel Xeon), summing to 6.1 min.", "r²SCAN single point, 8 runs: from 31 s (12 atoms, 10×10×10 k-mesh) to 2.9 min (48 atoms, 35 k-points, cell with vacuum) on 16 vCPUs (Intel Xeon), summing to 11 min.", "Together these used 5.8 vCPU-hours.", "These runs were for 4 cuts of its faces together."]}}